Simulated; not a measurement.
{"formula": "Mg8InGa2", "space_group": "C2/m", "property": "Bader charges", "method": {"name": "r²SCAN, with Bader's analysis of the density", "program": "our DFT code", "known_error": "In our tests on over 100 crystals, our DFT code's and VASP's mean charges of an element differed by 0.01 e in the median, and by about 0.3 e at most, in perchlorates, where our DFT code's match a calculation with all the electrons."}, "notes": ["Sites are numbered by element in the order of the structure's list, and are given only where an element's atoms differ by 0.05 e or more.", "A Bader charge is not an oxidation state: in a salt it's usually smaller, and in an alloy it also counts how the atoms share the space.", "Our own script averages the atoms' charges, and gives any maximum of the density on a bond between two like atoms of a non-metal or metalloid to those atoms.", "Electrons between the atoms, as in an electride, count as an atom's unless the density has a maximum there."], "structure": {"cell": {"a": 15.953, "b": 4.559, "c": 7.058, "beta": 114.97}, "sites": [["Mg", "4i", 0.0971, 0, 0.4645], ["Mg", "4i", 0.1742, 0, 0.9313], ["Mg", "4i", 0.3186, 0, 0.7306], ["Mg", "4i", 0.4708, 0, 0.2445], ["In", "2a", 0, 0, 0], ["Ga", "4i", 0.3145, 0, 0.3271]], "relaxed_in": "r²SCAN", "starting_structure": "a calculated one from the Alexandria database"}, "values": {"mean_charges_e": {"Mg": 1.32, "In": -3.39, "Ga": -3.58}, "charges_of_unlike_sites_e": {"Mg1": 1.21, "Mg2": 1.41, "Mg3": 1.33, "Mg4": 1.31}, "mean_basin_volumes_Å3": {"Mg": 9.3, "In": 56.6, "Ga": 50.7}}, "ground_state": {"method": "r²SCAN", "program": "our DFT code", "energy_above_hull_meV_per_atom": 31, "magnetic_order": "none"}, "run_times": {"this_property": ["Our DFT code, r²SCAN single point with Bader charges (11 atoms, 384 k-points): 14 s on 16 vCPUs (AMD EPYC)."]}}